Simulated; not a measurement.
{"formula": "Tl3CrSb2Se6", "space_group": "C2/m", "property": "refractive index and optical absorption", "method": {"name": "r²SCAN+rVV10 by independent particles, moved to HSE06's gap, without excitons, local fields, phonons or spin–orbit coupling", "program": "dft", "known_error": "We have no test on magnets, and in our tests on 54 other crystals with direct gaps over 1.2 eV, it missed the refractive index measured below the gap by 3% on average."}, "notes": ["In a magnet one shift for all transitions is crude, and those within an ion's own shell, which colour many such crystals, are missing. If p, d or f levels of Tl and Sb form a band edge, spin–orbit coupling mixes them, which can brighten a weak or forbidden transition, though not one that parity forbids.", "HSE06 can open a false gap in a magnetic chalcogenide, pnictide or intermetallic compound of V, Cr, Fe, Co or Ni that is really a metal, or make a real gap far too wide: in one of our tests three times the measured one.", "The onsets share the error of HSE06's gap. In our tests on 44 magnetic insulators of 3d metals, HSE06 missed the measured gap, mostly an edge of absorption, by 0.7 eV on average, and was usually too wide.", "Coordinates of k are in the reciprocal axes of the conventional cell.", "The remaining notes are on the crystal's structure and ground state.", "r²SCAN+rVV10 can choose the wrong magnetic order, or give one to a crystal that really has none."], "caution": "The crystal's structure or ground state is in some doubt; see the notes after the results.", "structure": {"cell": {"a": 6.983, "b": 12.028, "c": 7.899, "beta": 106.85}, "sites": [["Tl", "2a", 0, 0, 0], ["Tl", "4g", 0, 0.324, 0], ["Cr", "2d", 0, 0.5, 0.5], ["Sb", "4h", 0, 0.1666, 0.5], ["Se", "4i", 0.266, 0, 0.7067], ["Se", "8j", 0.216, 0.3481, 0.6969]], "relaxed_in": "r²SCAN+rVV10", "starting_structure": "a calculated one from the Alexandria database"}, "values": {"refractive_index_at_long_wavelengths": 4.18, "electronic_permittivity": 17.5, "refractive_index_at_589_nm": 5.02, "refractive_index_at_589_nm_by_polarisation": {"at 41° from c": 4.85, "along b": 5.02, "at 24° from a": 5.21}, "birefringence_at_long_wavelengths": 0.16, "birefringence_at_589_nm": 0.359, "abbe_number": null, "onset_of_direct_absorption_at_1_per_μm_eV": 0.95, "onset_above_band_gap_eV": 0.36, "onset_of_direct_absorption_at_10_per_μm_eV": 1.36, "direct_absorption_at_589_nm_per_μm": 32, "efficiency_of_an_ideal_solar_cell_0.5_μm_thick_by_direct_absorption_percent": 14.8}, "ground_state": {"method": "r²SCAN+rVV10", "program": "dft", "energy_above_hull_meV_per_atom": 20, "magnetic_order": "ferromagnetic", "kind_of_order_is_decided_in_this_method": false}, "notes_on_the_results": {"notes": ["Every transition is moved up by 0.36 eV, which makes the least direct gap 0.86 eV, as in HSE06. The band gap in HSE06 is 0.59 eV, and without phonons nothing is absorbed between the two.", "The transition across r²SCAN+rVV10's least direct gap, at a point near k = (0, 0.81, 0), is weak: its Kane energy 2|p|²/m is 0.44 eV, as a mean over polarisations. The first transition at that point whose mean Kane energy is 1 eV or more lies 0.38 eV higher.", "The polarisations' onsets lie close together: their spread, from where one reaches 1 per μm to where all do, is 0.08 eV.", "Up to 8 eV, the mean ε₂, smoothed by 0.1 eV, has a peak of 24 at 2.8 eV.", "Light of 589 nm lies above the direct gap, so the index there is the real part of a complex one, which we haven't tested and which can change fast with the wavelength. The mean index doesn't rise from 656 nm to 486, where it is 4.92 and 4.84, so it has no Abbe number.", "Sunlight (AM1.5G) offers 62.9 mA/cm² above the band gap of 0.59 eV, of which a film 500 nm thick on a mirror, with no reflection at its front, absorbs 50.9 by direct transitions. With only the radiative loss of a perfect absorber with that gap, a film's efficiency would be 14.8%.", "The remaining notes are on the crystal's structure and ground state.", "The magnetic order is undecided, since the lowest states are too close to rank with confidence.", "The gap depends on the order: in r²SCAN+rVV10 and on the same k-points, another state, with opposed spins and no net moment, has a gap that is 0.47 eV wider.", "Calculated moments can open a gap as narrow as this crystal's in one that is really a metal, as r²SCAN's do in TaSe₂, though a real gap may also be wider."]}, "run_times": {"this_property": ["HSE06 single point with band energies, 4 runs (12 atoms, 3×3×3 k-mesh, spin-polarised): from 88 s (bands at 12 k-points) to 1.9 min (bands at 17 k-points) on 16 vCPUs (Intel Xeon), summing to 6.8 min.", "PBEsol+U single point, 6 runs (12 atoms, 12 k-points, spin-polarised): 10 to 32 s each on 4 vCPUs (Intel Xeon), summing to 1.9 min.", "PBEsol+U search for the lowest filling of the orbitals (12 atoms, 12 k-points, spin-polarised, light settings): 2.7 min on 4 vCPUs (Intel Xeon).", "r²SCAN+rVV10 single point with independent-particle optics (12 atoms, 160 k-points, 40-point k-mesh for the optics, 154 bands, k·p interpolation between the k-points, spin-polarised): 74 s on 16 vCPUs (Intel Xeon).", "r²SCAN+rVV10 single point with independent-particle optics (12 atoms, 160 k-points, 1 k-point for the optics, 24 empty bands, spin-polarised): 94 s on 16 vCPUs (Intel Xeon).", "Together these used 2.9 vCPU-hours."]}}